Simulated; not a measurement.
{"formula": "Ni2Fe3Sn(PO4)6", "space_group": "R3", "property": "magnetic moments under pressure", "method": {"name": "r²SCAN+U (U = 2.4 eV on Ni and 2.5 eV on Fe), from cells of slightly less and more volume with the shape and atoms relaxed, at 0 K", "program": "dft", "known_error": "In our tests of r²SCAN on three strongly magnetic metals, the net moment's fall with pressure was within 12% of the measured one in two of them, but three times too small in YFe₂, and in 29 crystals whose d ln m/d ln V was 1 or more, another meta-GGA found no magnetic order in half, and typically differed by a factor of two in the rest."}, "notes": ["The values leave out spin–orbit coupling.", "The remaining notes are on the crystal's structure and ground state.", "r²SCAN+U can choose the wrong magnetic order, or give one to a crystal that really has none."], "caution": "Some of these results are doubtful; see the notes after them.", "structure": {"cell": {"a": 8.578, "c": 20.529}, "sites": [["Ni", "3a", 0, 0, 0], ["Ni", "3a", 0, 0, 0.4958], ["Fe", "3a", 0, 0, 0.1415], ["Fe", "3a", 0, 0, 0.3516], ["Fe", "3a", 0, 0, 0.6403], ["Sn", "3a", 0, 0, 0.8541], ["P", "9b", 0.0044, 0.2975, 0.2465], ["P", "9b", 0.0345, 0.6674, 0.4123], ["O", "9b", 0.0057, 0.7993, 0.8083], ["O", "9b", 0.0111, 0.8333, 0.4211], ["O", "9b", 0.0152, 0.2042, 0.3073], ["O", "9b", 0.0171, 0.1836, 0.9231], ["O", "9b", 0.1384, 0.4657, 0.8516], ["O", "9b", 0.1422, 0.675, 0.3527], ["O", "9b", 0.168, 0.6813, 0.7377], ["O", "9b", 0.1676, 0.4883, 0.2372]], "relaxed_in": "r²SCAN+U (U = 2.4 eV on Ni and 2.5 eV on Fe)", "starting_structure": "a calculated one from the Materials Project"}, "values": {"log_moment_slope_with_log_volume": null, "hydrostatic_bulk_modulus_GPa": 129}, "ground_state": {"method": "r²SCAN+U", "program": "dft", "energy_above_hull_meV_per_atom": 46, "magnetic_order": "ferromagnetic", "kind_of_order_is_decided_in_this_method": false}, "notes_on_the_results": {"notes": ["With 2% less and more volume (steps of 0.02 in ln V), and the shape and atoms relaxed, in the same magnetic order, the pressure changes by +2.73 and −2.42 GPa, which is a bulk modulus of 129 GPa. Each 1% of volume changes a by 0.27% and c by 0.46%.", "The integral of the spin density's size, which is 0.52 μB per atom, changes by −1.18% when squeezed and by +2.24% when stretched. Those make no single slope, as where the spin state changes. The squeezed side alone gives a d ln m/d ln V of 0.59 and the stretched side 1.12, and neither counts as a result.", "The remaining notes are on the crystal's structure and ground state.", "The magnetic order is undecided, since the lowest states are too close to rank with confidence.", "The ground state's Fermi level lies about 0.1 eV below a gap of about 2.6 eV, with 1 hole between them for every 36 atoms. A functional without exact exchange, or a high symmetry, can spread out a carrier that the real crystal traps.", "The crystal comes out as a metal with its U, which suits insulators: a U favours moments, and an order of charges or orbitals that would open a gap can be missed."]}, "run_times": {"this_property": ["r²SCAN+U relaxation in a fixed cell, 5 runs (36 atoms, 6×6×6 k-mesh, spin-polarised): from 3.2 min to 5.4 min (both of those: 5 steps) on 16 vCPUs (Intel Xeon), summing to 21 min."]}}